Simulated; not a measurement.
{"formula": "In3AlAs4", "space_group": "P-43m", "property": "Seebeck coefficient against doping and temperature", "of": {"carriers": "electrons"}, "method": {"name": "Boltzmann equation at a constant relaxation time, on r²SCAN's bands with spin–orbit coupling and without rVV10", "program": "The DFT code and BoltzTraP2 26.3.1", "known_error": "In our tests on 18 doped crystals with gaps under 1 eV in r²SCAN, it missed 76 measured coefficients by 24 μV/K in the median, and nine in ten by under 100."}, "notes": ["BoltzTraP2 interpolated the bands from 125 k-points that symmetry leaves distinct, and misses further points near the edges by about 1 meV.", "Each mass is that of one parabolic band with as many electrons and the same conductivity or Seebeck coefficient. Those are of the electrons alone, and count the undoped crystal's own among them.", "While one sign of carrier conducts, the coefficient depends on how the relaxation time changes with energy, and not on its length. The second set of values has scattering in proportion to the density of states, which in doped crystals missed measurements by more, nearly always falling short, and sometimes had the wrong sign.", "Doping only moves the Fermi level in the static crystal's bands, which is crude at 10²¹ per cm³. Phonon drag and polarons are left out, and whether the crystal can be so doped or so heated isn't calculated."], "caution": "Some of these results are doubtful; see the notes after them.", "structure": {"cell": {"a": 5.972}, "sites": [["In", "3c", 0, 0.5, 0.5], ["Al", "1a", 0, 0, 0], ["As", "4e", 0.2391, 0.2391, 0.2391]], "relaxed_in": "r²SCAN+rVV10", "starting_structure": "an ordered model of a disordered alloy, made by putting other elements into a structure from the Materials Project or the Crystallography Open Database and relaxing it with the learned potential PET-OMat"}, "values": {"net_doping_per_cm3": [1e+18, 1e+19, 1e+20, 1e+21], "seebeck_coefficient_microvolt_per_K": {"300 K": [-142, -44, null, null], "600 K": [-228, -88, null, null], "900 K": [-276, -128, null, null]}, "seebeck_coefficient_with_scattering_by_density_of_states_microvolt_per_K": {"300 K": [-92, -12, null, null], "600 K": [-163, -32, null, null], "900 K": [-209, -57, null, null]}, "conductivity_over_relaxation_time_1e18_per_ohm_m_s": {"300 K": [0.43, 3.1, null, null], "600 K": [0.38, 2.9, null, null], "900 K": [0.35, 2.7, null, null]}, "undoped_seebeck_coefficient_microvolt_per_K": {"600 K": -425, "900 K": -267}, "undoped_seebeck_coefficient_with_scattering_by_density_of_states_microvolt_per_K": {"600 K": -516, "900 K": -328}, "undoped_conductivity_over_relaxation_time_1e18_per_ohm_m_s": {"600 K": 0.0062, "900 K": 0.095}, "undoped_carriers_of_each_sign_per_cm3": {"600 K": 1.4e+16, "900 K": 2.5e+17}, "fermi_level_above_the_conduction_band_bottom_eV": {"300 K": [0.05, 0.24, null, null], "600 K": [0.01, 0.22, null, null], "900 K": [-0.05, 0.19, null, null]}, "conductivity_mass_in_electron_masses": {"300 K": [0.065, 0.091, null, null], "600 K": [0.074, 0.096, null, null], "900 K": [0.085, 0.1, null, null]}, "seebeck_mass_in_electron_masses": {"300 K": [0.057, 0.069, null, null], "600 K": [0.061, 0.071, null, null], "900 K": [0.066, 0.076, null, null]}, "highest_power_factor_over_relaxation_time_1e10_W_per_m_K2_s": {"300 K": 0.87, "600 K": 2.4, "900 K": 4.8}, "doping_at_that_power_factor_per_cm3": {"300 K": 1e+18, "600 K": 4e+18, "900 K": 5e+19}, "seebeck_coefficient_at_that_power_factor_microvolt_per_K": {"300 K": -135, "600 K": -133, "900 K": -70}, "with_a_coefficient_of_at_least_100_microvolt_per_K": {"highest_power_factor_over_relaxation_time_1e10_W_per_m_K2_s": {"900 K": 4.5}, "doping_at_that_power_factor_per_cm3": {"900 K": 1e+19}, "seebeck_coefficient_at_that_power_factor_microvolt_per_K": {"900 K": -124}}, "gap_of_these_bands_eV": 0.67}, "ground_state": {"method": "r²SCAN+rVV10", "program": "dft", "energy_above_hull_meV_per_atom": 8, "magnetic_order": "none"}, "notes_on_the_results": {"notes": ["The undoped crystal's own electrons and holes change the coefficient by 10 μV/K or more up to 10¹⁸ per cm³ at 900 K, and the second set's often at heavier doping and lower temperature too. Those values hang on the gap, and on giving electrons and holes the same relaxation time. r²SCAN usually makes a gap too narrow. HSE06 gives these bands a gap of 0.93 eV.", "The bands have a gap of 0.67 eV, against a gap of 0.77 eV without spin–orbit coupling.", "Within 0.3 eV of their bottom, the conduction bands have minima at Γ (one valley).", "The undoped values hang on the gap, and the coefficient above all on the assumption that electrons and holes have the same relaxation time. At 600 K they hold only for a perfect crystal, since a real one's defects can outnumber so few carriers. At 300 K the gap is too wide for the sums to give them.", "A null Seebeck coefficient at one doping is where the Fermi level would lie over 0.5 eV beyond the gap, which wasn't calculated.", "The highest power factor is sought among the dopings of 10¹⁷ to 10²¹ per cm³ that give the coefficient the carriers' own sign, and leave the Fermi level within 0.5 eV of the gap. At 900 K it is still rising at one of those limits. At 900 K its coefficient is under 100 μV/K in size, so the carriers' own conduction of heat would leave a poor thermoelectric.", "The remaining notes are on the crystal's structure and ground state.", "At its size, the gap in r²SCAN+rVV10 is typically 20 to 40% too narrow, by our tests, and can be under half the real one."]}, "run_times": {"this_property": ["r²SCAN single point, 2 runs (8 atoms): 5 s (54 k-points) and 7 s (256 k-points) on 4 vCPUs (AMD EPYC).", "r²SCAN single point with band energies, 2 runs (8 atoms, 108 k-points): 5 s (bands at 3 k-points) and 12 s (bands at 51 k-points) on 4 vCPUs (AMD EPYC).", "r²SCAN+SOC single point with band energies, 3 runs (8 atoms, 5×5×5 k-mesh): from 13 s (bands at 19 k-points) to 22 s (bands at 59 k-points) on 16 vCPUs (AMD EPYC), summing to 50 s.", "r²SCAN+SOC single point with band energies (8 atoms, 5×5×5 k-mesh, bands at 8 k-points): 22 s on 4 vCPUs (AMD EPYC).", "BoltzTraP2, band interpolation and Boltzmann transport (8 atoms, 18 bands, 125 irreducible k-points): 10 s on 4 vCPUs (AMD EPYC).", "BoltzTraP2, band interpolation and search for valleys (8 atoms, 18 bands, 125 irreducible k-points): 8 s on 4 vCPUs (AMD EPYC).", "Together these used 18 vCPU-minutes."]}}